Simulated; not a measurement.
{"formula": "CaMg6In2", "space_group": "P4/mmm", "property": "orbital make-up of the electronic states", "method": {"name": "r²SCAN, with Löwdin's projections of the states", "program": "our DFT code", "known_error": "In our tests on 61 crystals, our DFT code and VASP agreed within 0.05 eV on a centre and 1 point on a share nine times in ten, but another choice of orbitals often changes a share by 10 to 60% of itself, and typically moves a centre by 0.1 eV, or by 0.3 for an early metal's d and 0.7 for a metal's p."}, "notes": ["Our DFT code projects the states on free atoms' orbitals, made orthogonal by Löwdin's method, and our own script averages over energy, so counts and shares are approximate.", "A shell's centre is the mean energy of the middle 80% of its filled states, over all its element's atoms, and its marks are the means around their 10% and 90% points. Its count includes its share of the bonds, so a formally empty shell has one too.", "Energies are from the Fermi level, and states are counted down to −17 eV. A shell may have gaps between its marks, so its centre is a mean and needn't be a level. Weight in a distant band can pull a mark far out, and the centre too.", "Densities of states are of both spins, and are converged to about 5%, except beside narrow peaks and in dips. Those at the Fermi level are averaged over about 0.1 eV, so beside a steep edge they take in its tail.", "The empty d shell of Ca is projected on for the shares, and not for the counts.", "The d shell of Ca is wide enough to take in part of the neighbours' states, so its weight at the Fermi level can be too high.", "These states are calculated without spin–orbit coupling, which would split In 5p."], "caution": "Some of these results are doubtful; see the notes after them.", "values": {"filled_shells": {"In 5s": {"electrons_per_atom": 1.5, "centre_eV": -5.63, "lower_mark_eV": -7.4, "upper_mark_eV": -1.8}, "In 5p": {"electrons_per_atom": 3.4, "centre_eV": -1.98, "lower_mark_eV": -4.9, "upper_mark_eV": -0.3}}, "states_at_the_fermi_level_per_eV_per_atom": 0.43, "mean_states_per_eV_per_atom_in_ranges_from_the_fermi_level": {"−1.5 to 0 eV": 0.45, "−0.3 to 0 eV": 0.46, "0 to 0.3 eV": 0.33, "0 to 1.5 eV": 0.4}, "shares_at_the_fermi_level_percent": {"In 5p": 42, "Ca 3d": 12, "In 5s": 3, "the rest": 43}, "states_at_the_fermi_level_per_eV_per_atom_of_its_element": {"Ca 3d": 0.45, "In 5s": 0.054, "In 5p": 0.81}}, "structure": {"cell": {"a": 4.538, "c": 10.892}, "sites": [["Ca", "1a", 0, 0, 0], ["Mg", "1b", 0, 0, 0.5], ["Mg", "1d", 0.5, 0.5, 0.5], ["Mg", "4i", 0, 0.5, 0.2951], ["In", "2h", 0.5, 0.5, 0.1285]], "relaxed_in": "r²SCAN", "starting_structure": "a calculated one from the Alexandria database"}, "ground_state": {"method": "r²SCAN", "program": "our DFT code", "energy_above_hull_meV_per_atom": 37, "magnetic_order": "none"}, "notes_on_the_results": {"notes": ["Within 1.5 eV of the Fermi level the density of states, per eV and atom and averaged over about 0.1 eV, is highest (0.53) at −0.65 eV. Within 1.5 eV of the Fermi level it is lowest (0.30) at +0.25 eV.", "The rest of the states lies in shells that aren't named, such as most elements' outer s, or in no orbital, as between the atoms. At the Fermi level it is so large that the named shells are a poor description. Most metals' empty p shells aren't projected on, so their neighbours' counts and shares take in part of that weight."]}, "run_times": {"this_property": ["Our DFT code, r²SCAN single point with density of states, 2 runs (9 atoms, 256 k-points, 1,350-point k-mesh for the density of states): 13 to 16 s each on 16 vCPUs (AMD EPYC).", "Of these, the runs added for the analysis of the shells (methods run: r²SCAN) used 3.5 vCPU-minutes.", "Of these, the runs added for the analysis of the Fermi level (methods run: r²SCAN) used 4.3 vCPU-minutes.", "A calculation may also rest on runs that weren't added for it."]}}